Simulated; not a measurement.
{"formula": "Ag3Rh(PO4)2", "space_group": "C2/m", "property": "refractive index and optical absorption", "method": {"name": "r²SCAN by independent particles, moved to HSE06's gap, without excitons, local fields, phonons or spin–orbit coupling", "program": "dft", "known_error": "In our tests on 54 crystals with direct gaps over 1.2 eV, it missed the refractive index measured below the gap by 3% on average, while Abbe numbers were about a quarter too high, and absorption near the edge was often only half the measured."}, "notes": ["If this gap lies between the filled and the empty d levels of Rh, excitations within that shell can absorb light far below it.", "The onsets share the error of HSE06's gap. In our tests on 13 compounds of Ru, Rh or Os without moments, to which it gave under 2.3 eV, HSE06's gap was always wider than the measured one, by 0.35 eV on average.", "Coordinates of k are in the reciprocal axes of the conventional cell.", "The remaining notes are on the crystal's structure and ground state.", "r²SCAN puts Cu's and Ag's filled d levels too high, so such a compound's gap is typically 0.8 to 1.5 eV too narrow, and can close."], "structure": {"cell": {"a": 8.481, "b": 5.378, "c": 7.307, "beta": 93.42}, "sites": [["Ag", "2a", 0, 0, 0], ["Ag", "4i", 0.3262, 0, 0.826], ["Rh", "2c", 0, 0, 0.5], ["P", "4i", 0.3409, 0, 0.3074], ["O", "4i", 0.238, 0, 0.4714], ["O", "4i", 0.2447, 0, 0.1229], ["O", "8j", 0.0481, 0.2673, 0.6936]], "relaxed_in": "r²SCAN", "starting_structure": "a guess, made by putting other elements into another crystal's structure, and relaxing or resizing it with learned potentials"}, "values": {"refractive_index_at_long_wavelengths": 2.02, "electronic_permittivity": 4.07, "refractive_index_at_589_nm": 2.08, "refractive_index_at_589_nm_by_polarisation": {"at 22° from c": 2.05, "along b": 2.09, "at 25° from a": 2.1}, "birefringence_at_long_wavelengths": 0.039, "birefringence_at_589_nm": 0.05, "abbe_number": 22, "onset_of_direct_absorption_at_1_per_μm_eV": 3.45, "onset_above_band_gap_eV": 0.49, "onset_of_direct_absorption_at_10_per_μm_eV": 4.01, "direct_absorption_at_589_nm_per_μm": 0, "efficiency_of_an_ideal_solar_cell_0.5_μm_thick_by_direct_absorption_percent": 1.1}, "ground_state": {"method": "r²SCAN", "program": "dft", "energy_above_hull_meV_per_atom": 2, "magnetic_order": "none"}, "notes_on_the_results": {"notes": ["Every transition is moved up by 1.49 eV, which makes the least direct gap 3.39 eV, as in HSE06. The band gap in HSE06 is 2.96 eV, and without phonons nothing is absorbed between the two.", "The transition across r²SCAN's least direct gap, at a point near k = (0.03, 0.44, 0.49), is forbidden or nearly so: its Kane energy 2|p|²/m is under 0.01 eV. No transition at that point up to 3.0 eV higher has a mean Kane energy of 1 eV.", "Some polarisation reaches 1 per μm at 3.43 eV, and at 3.73 eV all of them do, a spread of 0.30 eV. The first polarisation lies at 43° from c and the last at 25° from c, 69° apart.", "Up to 10 eV, the mean ε₂, smoothed, has peaks of 2.3 at 4.3 eV, 2.1 at 5.0 eV and 3.8 at 7.2 eV.", "Sunlight (AM1.5G) offers 2.1 mA/cm² above the band gap of 2.96 eV, of which a film 500 nm thick on a mirror, with no reflection at its front, absorbs 0.5 by direct transitions. With only the radiative loss of a perfect absorber with that gap, a film's efficiency would be 1.1%. With so indirect a gap a real film also absorbs with a phonon's help, as silicon does, and could be far more efficient."]}, "run_times": {"this_property": ["HSE06 single point with band energies (14 atoms, 64 k-points, bands at 5 k-points): 30 s on 16 vCPUs (AMD EPYC).", "r²SCAN single point with independent-particle optics, 2 runs (14 atoms, 96 k-points): 16 s (1 k-point for the optics, 25 empty bands) and 8.3 min (44 empty bands) on 4 vCPUs (AMD EPYC).", "Together these used 42 vCPU-minutes."]}}